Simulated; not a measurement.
{"formula": "CsPbI2Br", "space_group": "Pnma", "property": "the gap and the moments in a hybrid functional", "method": {"name": "a hybrid functional, starting from the crystal as relaxed in r²SCAN+rVV10", "program": "dft", "settings": {"hybrid": "B3LYP"}, "run_in": "B3LYP", "as_run": ["The DFT code calculated the crystal as relaxed in r²SCAN+rVV10, with no atom moved, in B3LYP, which has 20% exact exchange at every range, with parameters fitted to molecules."], "in_general": "Bands and any moments are made self-consistent in the hybrid from the ground state's magnetic order, with atoms held and without spin–orbit coupling. The less a crystal screens, the more exact exchange it needs. In our tests against 125 nonmagnetic solids' measured gaps, HSE06 was mostly nearer where PBE0 gave under 5 eV, which averaged 0.5 too wide. PBE0 was nearer above. Beyond 6.5 eV both fell short. The DFT code gives the levels and the moments, and our own scripts find the band edges among them.", "caveats": ["Spin–orbit coupling, which is left out, may narrow this gap. In our tests on 186 insulators with lead, pooled over methods from PBE and r²SCAN to hybrids and G₀W₀, it took 0.3 eV off the gap in the median, and up to 1.4.", "The real perovskite has I and Br mixed. This is an ordered model of it."]}, "notes": ["The DFT code calculated the crystal as relaxed in r²SCAN+rVV10, with no atom moved, in B3LYP, which has 20% exact exchange at every range, with parameters fitted to molecules."], "structure": {"cell": {"a": 8.96, "b": 11.59, "c": 8.555}, "sites": [["Cs", "4c", 0.0803, 0.25, 0.5038], ["Pb", "4a", 0, 0, 0], ["I", "8d", 0.2025, 0.5485, 0.6979], ["Br", "4c", 0.4802, 0.25, 0.5877]], "relaxed_in": "r²SCAN+rVV10", "starting_structure": "a guess, made by putting Br on a third of the I sites of the black orthorhombic CsPbI3 from the Crystallography Open Database"}, "values": {"band_gap_by_B3LYP_in_eV": 2.81}, "notes_on_the_results": {"notes": ["Band gap (B3LYP): 2.81 eV, direct, at Γ. Spin–orbit coupling, which is left out, may narrow this gap. In our tests on 186 insulators with lead, pooled over methods from PBE and r²SCAN to hybrids and G₀W₀, it took 0.3 eV off the gap in the median, and up to 1.4. r²SCAN+rVV10's own gap is 2.13 eV, and direct."]}, "run_times": {"this_calculation": ["B3LYP single point with band energies (20 atoms, 12 k-points, bands at 2 k-points): 55 s on 32 vCPUs (AMD EPYC)."]}}